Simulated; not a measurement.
{"formula": "C18H12BrN5O", "space_group": "P-1", "property": "band gap", "method": {"name": "HSE06, without phonons or spin–orbit coupling, but for the values that name the coupling", "program": "dft", "known_error": "In our tests on crystals of molecules or rare-gas atoms, HSE06's gap was 2 to 4.6 eV narrower than our G₀W₀'s and 3.8 narrower than one measured band gap, though 0.3 above one edge of absorption."}, "notes": ["HSE06's band edges were sought on its k-mesh, at points where the ground state's bands lie at or near their edges, and where its own levels pointed to a narrower gap. So a place that symmetry doesn't fix is usually taken from those bands, and is only rough.", "Coordinates of k are in the reciprocal axes of the conventional cell."], "values": {"band_gap_eV": 4.12, "gap_type": "indirect", "valence_top_at": "zone-boundary point k = (0, 0.5, 0.5)", "conduction_bottom_at": "Γ", "least_direct_gap_eV": 4.18, "least_direct_gap_at": "near k = (0.1, −0.23, 0.21)", "band_gap_with_spin_orbit_eV": 4.11}, "structure": {"cell": {"a": 6.706, "b": 7.824, "c": 15.128, "alpha": 87.2, "beta": 84.18, "gamma": 77.11}, "sites": [["C", "2i", 0.0344, 0.4647, 0.2014], ["C", "2i", 0.0506, 0.693, 0.7728], ["C", "2i", 0.0824, 0.1406, 0.1806], ["C", "2i", 0.1611, 0.1793, 0.0862], ["C", "2i", 0.1794, 0.9814, 0.3241], ["C", "2i", 0.1986, 0.3437, 0.0596], ["C", "2i", 0.2109, 0.0486, 0.0233], ["C", "2i", 0.2583, 0.0558, 0.2363], ["C", "2i", 0.2639, 0.6652, 0.7928], ["C", "2i", 0.2534, 0.8343, 0.4688], ["C", "2i", 0.284, 0.3792, 0.9752], ["C", "2i", 0.293, 0.0821, 0.9378], ["C", "2i", 0.3306, 0.2468, 0.9139], ["C", "2i", 0.3231, 0.233, 0.5774], ["C", "2i", 0.3297, 0.8882, 0.385], ["C", "2i", 0.3854, 0.7498, 0.5294], ["C", "2i", 0.4042, 0.2828, 0.4946], ["C", "2i", 0.4578, 0.146, 0.6372], ["H", "2i", -0.0141, 0.0456, 0.1796], ["H", "2i", 0.0509, 0.7146, 0.7009], ["H", "2i", 0.089, 0.8604, 0.486], ["H", "2i", 0.1872, 0.9186, 0.0421], ["H", "2i", 0.1593, 0.2585, 0.5955], ["H", "2i", 0.314, 0.5078, 0.9588], ["H", "2i", 0.3319, -0.0227, 0.8905], ["H", "2i", 0.3529, 0.1484, 0.2481], ["H", "2i", 0.3272, 0.7098, 0.5946], ["H", "2i", 0.3584, 0.9484, 0.1991], ["H", "2i", 0.3971, 0.2741, 0.8478], ["H", "2i", 0.3927, 0.1045, 0.701], ["O", "2i", -0.0053, 1.0002, 0.3443], ["N", "2i", 0.0176, 0.6104, 0.2442], ["N", "2i", 0.1212, 0.71, 0.1898], ["N", "2i", 0.1445, 0.4755, 0.1231], ["N", "2i", 0.1982, 0.6311, 0.1168], ["N", "2i", 0.432, 0.6491, 0.8087], ["Br", "2i", 0.2259, 0.4005, 0.4105]], "relaxed_in": "r²SCAN+rVV10", "starting_structure": "a measured one from the Crystallography Open Database"}, "ground_state": {"method": "r²SCAN+rVV10", "program": "dft", "energy_above_hull_meV_per_atom": 323, "band_gap_eV": 3.35, "magnetic_order": "none"}, "notes_on_the_results": {"notes": ["The gap with spin–orbit coupling is HSE06's, less the 0.01 eV that the coupling takes from the gap in r²SCAN on this structure."]}, "run_times": {"this_property": ["HSE06 single point with band energies (74 atoms, 8 k-points, bands at 5 k-points): 47 s on 32 vCPUs (Intel Xeon).", "r²SCAN single point, 2 runs (74 atoms): 21 s (18 k-points) and 49 s (60 k-points) on 16 vCPUs (Intel Xeon).", "r²SCAN single point with band energies, 3 runs (74 atoms, 18 k-points): from 36 s (bands at 15 k-points) to 60 s (bands at 59 k-points) on 16 vCPUs (Intel Xeon), summing to 2.4 min.", "r²SCAN+SOC single point with band energies (74 atoms, 18 k-points, with a search for the band edges over many further k-points): 83 s on 16 vCPUs (Intel Xeon).", "Together these used 1.7 vCPU-hours.", "Of these, the runs added for a study of the band edges with spin–orbit coupling (methods run: r²SCAN, r²SCAN+SOC) used 79 vCPU-minutes.", "A calculation may also rest on runs that weren't added for it."]}}